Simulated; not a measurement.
{"formula": "Y3Cu2Au", "space_group": "P4/mmm", "property": "optical response and colour of a metal", "method": {"name": "r²SCAN", "program": "dft", "known_error": "In our tests on 21 metals, its reflectance near 633 nm missed the measured one by 4 percentage points in the median, but by 19 to 28 in copper, TiN and AuAl₂, and in an earlier test by 38 in VN."}, "notes": ["The spectrum is that of independent particles, without local fields or spin–orbit coupling. The free electrons' damping isn't calculated, but taken as 0.1 eV. The transitions between bands are smeared by 0.1 eV, and their lifetimes, which would smooth peaks and dips, are left out.", "A reflectance is a flat surface's at normal incidence, and the colour is that of its mirror reflection in daylight. They and ε are means over polarisations. The film is free-standing and has that mean ε, and the sunlight is AM1.5G. The sphere is far smaller than the wavelength, and a value for a range is a mean over photon energy. The dip is the lowest clear local minimum from 390 to 750 nm, and its place is only rough.", "r²SCAN puts the filled d bands of Cu too high, so any transitions from them begin too low, in a true metal by some tenths of an eV.", "The lowest plasmon is taken as the first energy at which ε₁ rises through zero with an ε₂ under 2, or under 5 if that zero is sharp. The strongest peak of energy loss can lie far higher. Over 8 eV ε₁ often grazes zero, so the plasmon can be many eV wide, and another zero could have counted. Its energy hasn't been tested against measurement."], "values": {"unscreened_plasma_energy_of_free_electrons_eV": 4.97, "least_unscreened_plasma_energy_over_polarisations_eV": 4.61, "polarisation_of_plasmon_and_onset": "across c", "lowest_plasmon_eV": 11.95, "interband_onset_eV": null, "reflectance_percent": {"450 nm": 30, "550 nm": 37, "633 nm": 53, "650 nm": 57}, "permittivity_at_633_nm": {"ε1": -4.0, "ε2": 5.8}, "dip_in_reflectance": {"wavelength_nm": 430, "reflectance_percent": 29}, "interband_ε2": {"0.5 eV": 58, "0.75 eV": 47, "1 eV": 33, "1.25 eV": 14, "1.5 eV": 7.0, "2 eV": 5.5, "3 eV": 6.5, "5 eV": 7.9}, "plasmonic_quality_−ε1/ε2_at_633_nm": 0.69, "colour_CIELAB": {"L*": 69, "a*": 9, "b*": 12, "C*": 15}, "sunlight_absorbed_by_an_opaque_piece_percent": 38, "daylight_through_a_10_nm_film_percent": 55, "width_of_hyperbolic_range_eV": 0.0, "absorption_of_a_small_sphere_in_water_um2_per_um3": {"400 to 700 nm": 30, "700 to 1350 nm": 6.1}, "mean_interband_ε2_from_800_to_2500_nm": 30}, "structure": {"cell": {"a": 3.509, "c": 10.509}, "sites": [["Y", "1a", 0, 0, 0], ["Y", "2g", 0, 0, 0.3269], ["Cu", "2h", 0.5, 0.5, 0.1618], ["Au", "1d", 0.5, 0.5, 0.5]], "relaxed_in": "r²SCAN", "starting_structure": "a calculated one from the Alexandria database"}, "ground_state": {"method": "r²SCAN", "program": "dft", "energy_above_hull_meV_per_atom": 29, "magnetic_order": "none"}, "notes_on_the_results": {"notes": ["The free electrons' plasma energy is 4.97 eV (5.1 across c and 4.6 along c). The plasmon is given for light polarised across c, where the crystal conducts best. That polarisation's ε₁ first rises through zero at 2.33 eV, but with an ε₂ of 6.2 that is too damped to count as a plasmon. The lowest zero that is sharp, or has little loss, is the plasmon at 11.95 eV.", "Up to 8 eV, the mean ε₂ of the transitions between bands has a local peak of 10 at 4.1 eV. For light polarised across c, the ε₂ of the transitions between bands is already over 1 at 0.3 eV, the lowest energy that is looked at, so no onset is given. A clear window, in which it stays under 1 just above the plasmon, is looked for only where the plasmon lies under 5 eV.", "Between 0.5 and 5 eV, a small sphere of it in water absorbs with its most prominent peak at 2.05 eV, where its cross-section for each volume is 38 μm² per μm³ and ε is −2.9 + 5.6i. By 5 eV that cross-section has risen further, to 67. The sphere's plasmon needs ε₁ near −3.5 and a small ε₂.", "From 5.59 eV to 5.80 eV, ε₁ is negative for one polarisation and positive for another, and that is the widest of several such stretches. But to count as hyperbolic it has to be larger in size than ε₂ in both, and no such range is 0.05 eV wide. Within that stretch it comes nearest at 5.69 eV, where ε is −0.70 + 6.9i across c and 0.62 + 6.5i along c."]}, "run_times": {"this_property": ["r²SCAN single point with independent-particle optics (6 atoms, 432 k-points, 101 bands, k·p interpolation between the k-points): 53 s on 4 vCPUs (AMD EPYC)."]}}